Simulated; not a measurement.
{"formula": "SrCa2VCl8", "space_group": "P2/m", "property": "relaxed structure and formation energy", "method": {"name": "r²SCAN+U+rVV10 (U = 1 eV on V)", "program": "dft", "known_error": "On oxides and halides with a U in our tests, it missed measured formation enthalpies by 0.03 eV per atom and volumes by 2% on average. Its competing phases and elements may have used any of our builds. Put on one zero, their energies agreed within 0.13 meV per atom in nine of ten, but about one magnetic run in fifty ended in another state."}, "notes": ["A learned potential took the relaxation's first steps, and DFT finished it. No distortion of lower symmetry was looked for, except any that an order of spins or orbitals brings, so the crystal may be unstable against one.", "The hull is built from a list of measured and predicted phases of these elements, in the same method. Most of those were relaxed by a learned potential and then loosely by DFT, which in a few left the potential's cell as it was.", "The energies of the metals with a U, and of O₂, F₂ and Cl₂, each have a shift that is fitted to measured formation enthalpies.", "A label such as Cl1 counts that element's sites, in the structure's order.", "Our list of phases has no other structure of this formula, so none was compared.", "Its gap is called direct or indirect in the zone of the magnetic cell, which is twice as large as the crystal's primitive cell and folds its bands.", "In our tests on five chlorides and bromides, the gap in r²SCAN with a U was up to 1.5 eV too narrow.", "r²SCAN+U+rVV10 can choose the wrong magnetic order, or give one to a crystal that really has none."], "caution": "Some of these results are doubtful; see the notes after them.", "values": {"formation_energy_eV_per_atom": -2.437, "energy_above_hull_meV_per_atom": 50, "band_gap_eV": 3.24, "gap_is_direct": false, "least_direct_gap_eV": 3.28, "density_g_per_cm3": 2.61, "volume_Å3_per_atom": 26.63, "magnetic_order": "antiferromagnetic", "kind_of_order_is_decided_in_this_method": false, "net_moment_μB_per_formula_unit": 0.0, "dimensions_of_bonding": 3, "is_polar": false, "nearest_neighbours_Å": {"V–Cl": 2.51, "Ca–Cl": 2.73, "Sr–Cl": 2.83}, "neighbours": {"Sr": "6 Cl (2 at 2.83 and 4 at 2.88 Å) [SrCl₆ octahedron, angles 75 to 105°]", "Ca": "6 Cl (4 at 2.73 and 2 at 2.74 Å) [CaCl₆ octahedron, angles 76 to 97°]", "V": "6 Cl (4 at 2.51 and 2 at 2.56 Å) [VCl₆ octahedron]", "Cl1": "2 Ca at 2.73 Å and 1 Sr at 2.83 Å", "Cl2": "1 V at 2.56 Å and 2 Ca at 2.74 Å", "Cl3": "1 V at 2.51 Å, 1 Ca at 2.73 Å and 1 Sr at 2.88 Å"}, "shortest_distances_of_other_pairs_Å": {"Ca–Ca": 3.9}, "lowest_mixture_of_other_formulas": [{"formula": "CaCl2", "space_group": "Pbca", "share_of_atoms": 0.5, "formation_energy_eV_per_atom": -2.734, "structure_is_by_analogy": true}, {"formula": "VCl2", "space_group": "P-3m1", "share_of_atoms": 0.25, "formation_energy_eV_per_atom": -1.623, "structure_is_from": "the Materials Project"}, {"formula": "SrCl2", "space_group": "Pnma", "share_of_atoms": 0.25, "formation_energy_eV_per_atom": -2.857, "structure_is_by_analogy": true}], "energy_above_that_mixture_meV_per_atom": 50}, "structure": {"cell": {"a": 6.116, "b": 8.2, "c": 6.373, "beta": 90.21}, "sites": [["Sr", "1a", 0, 0, 0], ["Ca", "2l", 0.5, 0.2621, 0.5], ["V", "1b", 0, 0.5, 0], ["Cl", "2m", 0.267, 0, 0.6386], ["Cl", "2n", 0.2457, 0.5, 0.6766], ["Cl", "4o", 0.2349, 0.2793, 0.1554]], "relaxed_in": "r²SCAN+U+rVV10 (U = 1 eV on V)", "before_relaxation": {"source": "a calculated one from the Alexandria database", "space_group": "P2/m", "cell": {"a": 6.256, "b": 8.297, "c": 6.441, "beta": 90.24}, "sites": [["Sr", "1a", 0, 0, 0], ["Ca", "2l", 0.5, 0.2632, 0.5], ["V", "1b", 0, 0.5, 0], ["Cl", "2m", 0.2833, 0, 0.6533], ["Cl", "2n", 0.259, 0.5, 0.6918], ["Cl", "4o", 0.2182, 0.2814, 0.1676]]}}, "notes_on_the_results": {"notes": ["The lowest orders that were compared lie within 1 meV per magnetic atom of each other, so in this method the crystal would order only below about 10 K, if at all, unless other pairs of spins couple more strongly.", "Through its 6 Cl, Sr shares edges with 2 V, and corners with 8 Ca. Through its 6 Cl, Ca shares edges with 2 Ca, and corners with 4 Sr and 4 V. Through its 6 Cl, V shares edges with 2 Sr, and corners with 8 Ca.", "The formation energy is relative to fcc Sr (ferromagnetic in r²SCAN+rVV10, unlike the real metal; the moments lower that metal by about 8 meV per Sr atom), fcc Ca, V's fitted energy and Cl₂'s fitted energy.", "The CaCl₂ in the mixture lies 10 meV per atom below a measured form, which is in space group Pnnm (COD 1011280).", "The SrCl₂ in the mixture lies 9 meV per atom below a measured form, which is in space group Fm-3m (COD 1541509).", "The magnetic order is undecided, since the lowest states are too close to rank with confidence.", "The gap depends on the order: in r²SCAN+U+rVV10 and on the same k-points, another state, with a net moment of 3.0 μB per formula unit, has a gap that is 0.19 eV narrower.", "Occupations of the d shells' natural orbitals, out of 1 for each spin, with U = 1 eV on V: V, majority 0.99 × 3, 0.15, 0.14 and minority 0.12, 0.11, 0.03 × 3."]}, "run_times": {"relaxation_and_ground_state": ["The learned potential PET-OMat, first guess at the structure, which DFT may not use (12 atoms): 8 s on 4 vCPUs (AMD EPYC).", "r²SCAN+U+rVV10 single point, 6 runs (12 atoms): from 14 s (36 k-points, light settings) to 29 s (36 k-points, spin-polarised) on 4 vCPUs (Intel Xeon), summing to 2.2 min.", "r²SCAN+U+rVV10 single point, 9 runs (spin-polarised): from 9 s (24 atoms, 18 k-points, light settings) to 36 s (24 atoms, 16 k-points, light settings) on 16 vCPUs (Intel Xeon), summing to 2.5 min.", "r²SCAN+U+rVV10 relaxation (12 atoms, 36 k-points, spin-polarised, 5 steps): 17 s on 16 vCPUs (Intel Xeon).", "r²SCAN+U+rVV10 single point with band energies, 2 runs (24 atoms, 54 k-points, spin-polarised): 62 s (bands at 42 k-points) and 2.5 min (bands at 40 k-points) on 16 vCPUs (Intel Xeon).", "Together these used 1.8 vCPU-hours."]}}